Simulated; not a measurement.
{"formula": "Ti5Ta4Nb2", "space_group": "P-1", "property": "orbital make-up of the electronic states", "method": {"name": "r²SCAN, with Löwdin's projections of the states", "program": "our DFT code", "known_error": "In our tests on 61 crystals, our DFT code and VASP agreed within 0.05 eV on a centre and 1 point on a share nine times in ten, but another choice of orbitals often changes a share by 10 to 60% of itself, and typically moves a centre by 0.1 eV, or by 0.3 for an early metal's d and 0.7 for a metal's p."}, "notes": ["Our DFT code projects the states on free atoms' orbitals, made orthogonal by Löwdin's method, and our own script averages over energy, so counts and shares are approximate.", "A shell's centre is the mean energy of the middle 80% of its filled states, over all its element's atoms, and its marks are the means around their 10% and 90% points. Its count includes its share of the bonds, so a formally empty shell has one too.", "Energies are from the Fermi level, and states are counted down to −17 eV. A shell may have gaps between its marks, so its centre is a mean and needn't be a level. Weight in a distant band can pull a mark far out, and the centre too.", "Densities of states are of both spins, and are converged to about 5%, except beside narrow peaks and in dips. Those at the Fermi level are averaged over about 0.1 eV, so beside a steep edge they take in its tail.", "The rest of the states lies in shells that aren't named, such as most elements' outer s, or in no orbital, as between the atoms. Most metals' empty p shells aren't projected on, so their neighbours' counts and shares take in part of that weight.", "These states are calculated without spin–orbit coupling, which would split Ta 5d.", "The remaining notes are on the crystal's structure and ground state.", "r²SCAN can give a metal moments that are too large, or that the real one lacks, and can choose the wrong order."], "caution": "The crystal's structure or ground state is in some doubt; see the notes after the results.", "structure": {"cell": {"a": 2.809, "b": 7.184, "c": 9.787, "alpha": 92.32, "beta": 95.69, "gamma": 96.99}, "sites": [["Ti", "1a", 0, 0, 0], ["Ti", "2i", -0.0018, 0.8137, 0.4513], ["Ti", "2i", 0.4618, 0.0931, 0.2792], ["Ta", "2i", 0.1995, 0.6362, 0.9085], ["Ta", "2i", 0.2727, 0.4589, 0.3629], ["Nb", "2i", 0.3837, 0.2707, 0.8211]], "relaxed_in": "r²SCAN", "starting_structure": "a calculated one from the Alexandria database"}, "values": {"filled_shells": {"Ti 3d": {"electrons_per_atom": 2.9, "centre_eV": -1.12, "lower_mark_eV": -2.7, "upper_mark_eV": -0.2}, "Ta 5d": {"electrons_per_atom": 4.1, "centre_eV": -1.69, "lower_mark_eV": -3.4, "upper_mark_eV": -0.3}, "Nb 4d": {"electrons_per_atom": 4.4, "centre_eV": -1.62, "lower_mark_eV": -3.3, "upper_mark_eV": -0.4}}, "states_at_the_fermi_level_per_eV_per_atom": 1.41, "mean_states_per_eV_per_atom_in_ranges_from_the_fermi_level": {"−1.5 to 0 eV": 1.54, "−0.3 to 0 eV": 1.51, "0 to 0.3 eV": 1.26, "0 to 1.5 eV": 0.91}, "shares_at_the_fermi_level_percent": {"Ti 3d": 45, "Ta 5d": 26, "Nb 4d": 14, "the rest": 15}, "states_at_the_fermi_level_per_eV_per_atom_of_its_element": {"Ti 3d": 1.38, "Ta 5d": 1.02, "Nb 4d": 1.08}}, "ground_state": {"method": "r²SCAN", "program": "our DFT code", "energy_above_hull_meV_per_atom": 58, "magnetic_order": "ferrimagnetic", "kind_of_order_is_decided_in_this_method": false}, "notes_on_the_results": {"notes": ["Within 1.5 eV of the Fermi level the density of states, per eV and atom and averaged over about 0.1 eV, is highest (1.66) at −0.55 eV. It stays above half of that from −1.53 to +1.03 eV, which reaches beyond those 1.5 eV. Within 1.5 eV of the Fermi level it is lowest (0.39) at +1.30 eV.", "The remaining notes are on the crystal's structure and ground state.", "The magnetic order is undecided, since the lowest states are too close to rank with confidence."]}, "run_times": {"this_property": ["Our DFT code, r²SCAN single point with density of states (11 atoms, 260 k-points, 1,512-point k-mesh for the density of states, spin-polarised): 2.1 min on 16 vCPUs (AMD EPYC)."]}}